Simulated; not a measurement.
{"formula": "Rb2CmTe3O12", "space_group": "C2/m", "property": "magnetic ordering temperature, exchange couplings and magnons", "method": {"name": "r²SCAN fit to collinear orders' energies, with a classical Monte Carlo", "program": "The DFT code and UppASD 6.0.2", "known_error": "Our tests had too few crystals with such spins to give its error."}, "notes": ["The couplings are from the energies of collinear orders, with the relaxed crystal held. 13 runs were made, in cells of up to 72 atoms. The k-meshes have 16 to 36 points.", "The Curie–Weiss temperature is much rougher than an ordering temperature, and can have the wrong sign where couplings compete.", "With the same couplings, quantum spins S would have mean-field and Curie–Weiss temperatures (S + 1)/S times as large as these classical ones.", "The remaining notes are on the crystal's structure and ground state.", "Nearly all the compounds of Cm from which the hull is built are copies of like elements' compounds, so a missing competing phase is likelier than usual.", "A partly filled 5f shell has several states in r²SCAN, and a calculation can end in one that is up to 0.1 eV per atom above the lowest, with another gap and another ranking of the magnetic orders. An order of the 5f electrons can distort a crystal far more here than it really does: in our tests it strained a cubic one by 3.5%.", "The ground state's moments on curium are the spins alone, without the orbital moments that spin–orbit coupling brings. The real moments on curium, and their order, may be quite different, or they may vanish.", "r²SCAN puts the filled 5f levels of curium too high and the empty ones too low, so the real gap may be much wider than r²SCAN's, as it was by 1.5 to 2 eV in our tests of three dioxides.", "r²SCAN can choose the wrong magnetic order, or give one to a crystal that really has none."], "caution": "Some of these results are doubtful; see the notes after them.", "structure": {"cell": {"a": 12.527, "b": 7.304, "c": 7.57, "beta": 123.61}, "sites": [["Rb", "4i", 0.3954, 0, 0.1498], ["Cm", "2a", 0, 0, 0], ["Te", "2c", 0, 0, 0.5], ["Te", "4f", 0.25, 0.25, 0.5], ["O", "4i", 0.0687, 0, 0.7949], ["O", "4i", 0.3107, 0, 0.5271], ["O", "8j", 0.1205, 0.1939, 0.5599], ["O", "8j", 0.1323, 0.2237, 0.2075]], "relaxed_in": "r²SCAN", "starting_structure": "a guess, made by putting other elements into another crystal's structure, with its cell estimated from like compounds, by learned potentials and a fit to DFT's volumes"}, "values": {"neel_temperature_K": null}, "ground_state": {"method": "r²SCAN", "program": "dft", "energy_above_hull_meV_per_atom": 0, "magnetic_order": "antiferromagnetic"}, "notes_on_the_results": {"notes": ["The fit is too poor for any of the figures below to be given as a value. Such a misfit comes from couplings of more than two spins, from orbitals that are filled differently in different orders, or from longer couplings than could be fitted.", "They are fitted to E = −Σ J e·e over pairs of unit vectors, so a positive J favours parallel spins. There are 4 couplings, out to 7.6 Å, which take in those of longer bonds. Of the couplings, 2 are too small to tell from none, and taken as none. The fit misses the energies by 0.29 meV per spin, where those energies span 2.4 meV per spin. The spins are Cm 6.0 μB, by the orders' net moments. Spin–orbit coupling is left out, and the functional describes the f moments of Cm badly, so what follows may be far from the truth.", "The chief couplings in meV, each with the first atom's number of such neighbours and how their spins lie: Cm–Cm +0.52 (2 at 7.57 Å, parallel), −0.29 (4 at 7.57 Å, opposed).", "All of one atom's couplings add up to: Cm +2.19 meV. In such a sum each counts as positive where it favours this order. In the model, parallel spins lie 1.2 meV per spin above this order, with the structure held.", "In the model this order is stable against every small turn, so no spiral, canting or other order lies lower.", "In a classical Monte Carlo (UppASD) it orders at 6.0 K, against 8.5 K in mean field. The Curie–Weiss temperature is −0.47 K for these classical spins.", "Magnons, by UppASD's linear spin-wave theory without anisotropy: their band is 1.1 meV wide, and long waves travel at 0.51 km/s in the fastest direction and 0.21 in the slowest.", "The remaining notes are on the crystal's structure and ground state.", "The crystal's relaxation began in space group R-3m with 18 atoms in the primitive cell, and didn't keep that symmetry.", "The ground state's band edges weren't searched for again with spin–orbit coupling, so its gap with that may be too wide."]}, "run_times": {"this_property": ["r²SCAN single point, 13 runs (spin-polarised): from 53 s (36 atoms, 36 k-points) to 6.2 min (72 atoms, 16 k-points) on 16 vCPUs, summing to 40 min.", "UppASD, classical Heisenberg Monte Carlo temperature scan with the model's ground state and spin waves (2 spins and 6 couplings per cell, supercells of some thousands of spins): 19 s on 16 vCPUs (AMD EPYC).", "Together these used 11 vCPU-hours."]}}